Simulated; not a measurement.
{"series": "Ions by the loss of O from WO2X, in the gas", "what_changes": "the ligand X", "about": "These values are gathered from the members' own records, and the series may have further members that aren't given here. A pair of members is compared in the methods that have both. The methods disagree on it if two put it in opposite orders, each by more than any stated margin, and it's otherwise too close to tell if one is within that margin. Signs are counted likewise. A percentage is null where the mean size is within the margin. Agreement between methods doesn't show that they're right.", "quantities": [{"quantity": "the threshold at 0 K of dissociative attachment, with the electron on what is lost, in eV", "methods_and_checks": ["A threshold is the least energy that an electron has to bring for the parts at rest, with no barrier or resonance calculated, and a negative one means that the step gives out energy. Single points in PySCF, in a triple-zeta basis with diffuse functions (quadruple zeta for CCSD(T)), on ωB97X-D3(BJ) structures, with a shared spin–orbit shift and, unless the value is vertical, zero-point energy. A member may never have been made. Each ion has the lowest form that any start reached. Other isomers weren't searched for, and may lie lower. Thresholds of attachment aren't checked against measurements."], "members": [{"member": "e⁻ + WO2H → W(O)H + O⁻ (X = H)", "ωB97M-V": 5.75, "PBE0-D3(BJ)": 5.8, "r²SCAN-D4": 6.08, "B2GP-PLYP-D3(BJ)": 6.2, "CCSD(T)": 5.98}, {"member": "e⁻ + WO2Me → W(O)Me + O⁻ (X = Me)", "ωB97M-V": 5.85, "PBE0-D3(BJ)": 5.9, "r²SCAN-D4": 6.18, "B2GP-PLYP-D3(BJ)": 6.28, "CCSD(T)": 6.06}, {"member": "e⁻ + WO2F → WOF + O⁻ (X = F)", "ωB97M-V": 5.56, "PBE0-D3(BJ)": 5.6, "r²SCAN-D4": 5.87, "B2GP-PLYP-D3(BJ)": 5.95, "CCSD(T)": 5.74}, {"member": "e⁻ + WO2Cl → WOCl + O⁻ (X = Cl)", "ωB97M-V": 5.52, "PBE0-D3(BJ)": 5.56, "r²SCAN-D4": 5.84, "B2GP-PLYP-D3(BJ)": 5.93, "CCSD(T)": 5.72}, {"member": "e⁻ + WO2Br → WOBr + O⁻ (X = Br)", "ωB97M-V": 5.51, "PBE0-D3(BJ)": 5.56, "r²SCAN-D4": 5.83, "B2GP-PLYP-D3(BJ)": 5.94, "CCSD(T)": 5.72}, {"member": "e⁻ + WO2I → WOI + O⁻ (X = I)", "ωB97M-V": 5.5, "PBE0-D3(BJ)": 5.55, "r²SCAN-D4": 5.83, "B2GP-PLYP-D3(BJ)": 5.95, "CCSD(T)": 5.72}, {"member": "e⁻ + WO2(NH2) → WO(NH2) + O⁻ (X = NH2, amido)", "ωB97M-V": 5.92, "PBE0-D3(BJ)": 5.95, "r²SCAN-D4": 6.2, "B2GP-PLYP-D3(BJ)": 6.3, "CCSD(T)": 6.11}, {"member": "e⁻ + WO2(NMe2) → WO(NMe2) + O⁻ (X = NMe2, dimethylamido)", "ωB97M-V": 5.98, "PBE0-D3(BJ)": 5.98, "r²SCAN-D4": 6.22, "B2GP-PLYP-D3(BJ)": 6.36, "CCSD(T)": 6.17}, {"member": "e⁻ + WO2(OH) → WO(OH) + O⁻ (X = OH, hydroxo)", "ωB97M-V": 5.64, "PBE0-D3(BJ)": 5.67, "r²SCAN-D4": 5.93, "B2GP-PLYP-D3(BJ)": 6.02, "CCSD(T)": 5.81}, {"member": "e⁻ + WO2(OMe) → WO(OMe) + O⁻ (X = OMe, methoxo)", "ωB97M-V": 5.67, "PBE0-D3(BJ)": 5.69, "r²SCAN-D4": 5.95, "B2GP-PLYP-D3(BJ)": 6.05, "CCSD(T)": 5.84}], "agreement": {"margin": 0.05, "all methods": {"on_each_member's_sign": {"agree": 10, "disagree": 0}, "on_each_pair's_order": {"agree": 35, "disagree": 0, "too_close_to_tell": 10}}, "PBE0-D3(BJ) against ωB97M-V": {"on_each_member's_sign": {"agree": 10, "disagree": 0}, "on_each_pair's_order": {"agree": 36, "disagree": 0, "too_close_to_tell": 9}, "mean_difference": 0.036, "mean_absolute_difference_as_percent_of_the_mean_size": 0.6, "mean_absolute_difference_in_changes_between_members_as_percent_of_their_mean_size": 8.7}, "r²SCAN-D4 against ωB97M-V": {"on_each_member's_sign": {"agree": 10, "disagree": 0}, "on_each_pair's_order": {"agree": 35, "disagree": 0, "too_close_to_tell": 10}, "mean_difference": 0.303, "mean_absolute_difference_as_percent_of_the_mean_size": 5.3, "mean_absolute_difference_in_changes_between_members_as_percent_of_their_mean_size": 16.0}, "B2GP-PLYP-D3(BJ) against ωB97M-V": {"on_each_member's_sign": {"agree": 10, "disagree": 0}, "on_each_pair's_order": {"agree": 37, "disagree": 0, "too_close_to_tell": 8}, "mean_difference": 0.408, "mean_absolute_difference_as_percent_of_the_mean_size": 7.2, "mean_absolute_difference_in_changes_between_members_as_percent_of_their_mean_size": 16.3}, "CCSD(T) against ωB97M-V": {"on_each_member's_sign": {"agree": 10, "disagree": 0}, "on_each_pair's_order": {"agree": 37, "disagree": 0, "too_close_to_tell": 8}, "mean_difference": 0.197, "mean_absolute_difference_as_percent_of_the_mean_size": 3.5, "mean_absolute_difference_in_changes_between_members_as_percent_of_their_mean_size": 11.8}}}, {"quantity": "the threshold at 0 K of dissociative ionisation, in eV", "methods_and_checks": ["A threshold is the least energy that an electron has to bring for the parts at rest, with no barrier or resonance calculated, and a negative one means that the step gives out energy. Single points in PySCF, in a triple-zeta basis with diffuse functions (quadruple zeta for CCSD(T)), on ωB97X-D3(BJ) structures, with a shared spin–orbit shift and, unless the value is vertical, zero-point energy. A member may never have been made. Each ion has the lowest form that any start reached. Other isomers weren't searched for, and may lie lower. The check that follows covers only the members that are marked as within it. On 16 measured thresholds of dissociative ionisation (of halomethanes, three hydrides and three carbonyls), ωB97M-V is off by a mean of 0.25 eV (2.1%), which passes the limit of 3% that was set beforehand, as do its trends."], "members": [{"member": "e⁻ + WO2H → W(O)H⁺ + O + 2 e⁻ (X = H)", "ωB97M-V": 15.15, "PBE0-D3(BJ)": 15.1, "r²SCAN-D4": 15.5, "B2GP-PLYP-D3(BJ)": 15.32, "CCSD(T)": 15.19}, {"member": "e⁻ + WO2Me → W(O)Me⁺ + O + 2 e⁻ (X = Me)", "ωB97M-V": 14.88, "PBE0-D3(BJ)": 14.79, "r²SCAN-D4": 15.14, "B2GP-PLYP-D3(BJ)": 15.02, "CCSD(T)": 14.94}, {"member": "e⁻ + WO2F → WOF⁺ + O + 2 e⁻ (X = F)", "ωB97M-V": 15.82, "PBE0-D3(BJ)": 15.79, "r²SCAN-D4": 16.1, "B2GP-PLYP-D3(BJ)": 16.0, "CCSD(T)": 15.94}, {"member": "e⁻ + WO2Cl → WOCl⁺ + O + 2 e⁻ (X = Cl)", "ωB97M-V": 15.52, "PBE0-D3(BJ)": 15.46, "r²SCAN-D4": 15.8, "B2GP-PLYP-D3(BJ)": 15.7, "CCSD(T)": 15.64}, {"member": "e⁻ + WO2Br → WOBr⁺ + O + 2 e⁻ (X = Br)", "ωB97M-V": 15.4, "PBE0-D3(BJ)": 15.32, "r²SCAN-D4": 15.66, "B2GP-PLYP-D3(BJ)": 15.57, "CCSD(T)": 15.51}, {"member": "e⁻ + WO2I → WOI⁺ + O + 2 e⁻ (X = I)", "ωB97M-V": 15.21, "PBE0-D3(BJ)": 15.1, "r²SCAN-D4": 15.45, "B2GP-PLYP-D3(BJ)": 15.35, "CCSD(T)": 15.28}, {"member": "e⁻ + WO2(NH2) → WO(NH2)⁺ + O + 2 e⁻ (X = NH2, amido)", "note": "The singlet of WO(NH2)⁺ lies too close to its triplet to be sure of its spin.", "ωB97M-V": 15.09, "PBE0-D3(BJ)": 14.99, "r²SCAN-D4": 15.29, "B2GP-PLYP-D3(BJ)": 15.22, "CCSD(T)": 15.17}, {"member": "e⁻ + WO2(NMe2) → WO(NMe2)⁺ + O + 2 e⁻ (X = NMe2, dimethylamido)", "note": "The methods disagree on the spin of WO(NMe2)⁺: the triplet is lower in PBE0-D3(BJ) and r²SCAN-D4, by up to 0.11 eV. The relaxed WO(NMe2)⁺ is taken as the singlet in every method. In ωB97M-V, WO(NMe2)⁺ is a mixture of spins (⟨S²⟩ is 0.53, against 0.00 for a pure singlet), and no energy is corrected for that.", "ωB97M-V": 14.64, "PBE0-D3(BJ)": 14.59, "r²SCAN-D4": 14.82, "B2GP-PLYP-D3(BJ)": 14.7, "CCSD(T)": 14.66}, {"member": "e⁻ + WO2(OH) → WO(OH)⁺ + O + 2 e⁻ (X = OH, hydroxo)", "ωB97M-V": 15.19, "PBE0-D3(BJ)": 15.14, "r²SCAN-D4": 15.44, "B2GP-PLYP-D3(BJ)": 15.34, "CCSD(T)": 15.3}, {"member": "e⁻ + WO2(OMe) → WO(OMe)⁺ + O + 2 e⁻ (X = OMe, methoxo)", "note": "The singlet of WO(OMe)⁺ lies too close to its triplet to be sure of its spin.", "ωB97M-V": 14.88, "PBE0-D3(BJ)": 14.8, "r²SCAN-D4": 15.06, "B2GP-PLYP-D3(BJ)": 14.98, "CCSD(T)": 14.97}], "agreement": {"margin": 0.05, "all methods": {"on_each_member's_sign": {"agree": 10, "disagree": 0}, "on_each_pair's_order": {"agree": 40, "disagree": 1, "too_close_to_tell": 4}}, "PBE0-D3(BJ) against ωB97M-V": {"on_each_member's_sign": {"agree": 10, "disagree": 0}, "on_each_pair's_order": {"agree": 41, "disagree": 0, "too_close_to_tell": 4}, "mean_difference": -0.07, "mean_absolute_difference_as_percent_of_the_mean_size": 0.5, "mean_absolute_difference_in_changes_between_members_as_percent_of_their_mean_size": 7.6}, "r²SCAN-D4 against ωB97M-V": {"on_each_member's_sign": {"agree": 10, "disagree": 0}, "on_each_pair's_order": {"agree": 41, "disagree": 0, "too_close_to_tell": 4}, "mean_difference": 0.248, "mean_absolute_difference_as_percent_of_the_mean_size": 1.6, "mean_absolute_difference_in_changes_between_members_as_percent_of_their_mean_size": 14.9}, "B2GP-PLYP-D3(BJ) against ωB97M-V": {"on_each_member's_sign": {"agree": 10, "disagree": 0}, "on_each_pair's_order": {"agree": 41, "disagree": 0, "too_close_to_tell": 4}, "mean_difference": 0.142, "mean_absolute_difference_as_percent_of_the_mean_size": 0.9, "mean_absolute_difference_in_changes_between_members_as_percent_of_their_mean_size": 10.7}, "CCSD(T) against ωB97M-V": {"on_each_member's_sign": {"agree": 10, "disagree": 0}, "on_each_pair's_order": {"agree": 41, "disagree": 0, "too_close_to_tell": 4}, "mean_difference": 0.082, "mean_absolute_difference_as_percent_of_the_mean_size": 0.5, "mean_absolute_difference_in_changes_between_members_as_percent_of_their_mean_size": 10.2}}}, {"quantity": "the threshold at 0 K of dissociative attachment, with the electron on what remains, in eV", "methods_and_checks": ["A threshold is the least energy that an electron has to bring for the parts at rest, with no barrier or resonance calculated, and a negative one means that the step gives out energy. Single points in PySCF, in a triple-zeta basis with diffuse functions (quadruple zeta for CCSD(T)), on ωB97X-D3(BJ) structures, with a shared spin–orbit shift and, unless the value is vertical, zero-point energy. A member may never have been made. Each ion has the lowest form that any start reached. Other isomers weren't searched for, and may lie lower. Thresholds of attachment aren't checked against measurements."], "members": [{"member": "e⁻ + WO2H → W(O)H⁻ + O (X = H)", "note": "In the reference determinant of B2GP-PLYP-D3(BJ), W(O)H⁻ is a mixture of spins (⟨S²⟩ is 2.16, against 2.00 for a pure triplet), which makes B2GP-PLYP-D3(BJ) less sure.", "ωB97M-V": 5.74, "PBE0-D3(BJ)": 5.87, "r²SCAN-D4": 6.3, "B2GP-PLYP-D3(BJ)": 6.19, "CCSD(T)": 5.86}, {"member": "e⁻ + WO2Me → W(O)Me⁻ + O (X = Me)", "ωB97M-V": 5.92, "PBE0-D3(BJ)": 6.09, "r²SCAN-D4": 6.54, "B2GP-PLYP-D3(BJ)": 6.33, "CCSD(T)": 6.03}, {"member": "e⁻ + WO2F → WOF⁻ + O (X = F)", "note": "The methods disagree on the spin of WOF⁻: the singlet is lower in r²SCAN-D4, by up to 0.08 eV. The relaxed WOF⁻ is taken as the triplet in every method.", "ωB97M-V": 5.11, "PBE0-D3(BJ)": 5.36, "r²SCAN-D4": 5.92, "B2GP-PLYP-D3(BJ)": 5.52, "CCSD(T)": 5.29}, {"member": "e⁻ + WO2Cl → WOCl⁻ + O (X = Cl)", "note": "The methods disagree on the spin of WOCl⁻: the singlet is lower in r²SCAN-D4, by up to 0.07 eV. The relaxed WOCl⁻ is taken as the triplet in every method.", "ωB97M-V": 5.02, "PBE0-D3(BJ)": 5.27, "r²SCAN-D4": 5.83, "B2GP-PLYP-D3(BJ)": 5.45, "CCSD(T)": 5.22}, {"member": "e⁻ + WO2Br → WOBr⁻ + O (X = Br)", "note": "The methods disagree on the spin of WOBr⁻: the singlet is lower in r²SCAN-D4, by up to 0.06 eV. The relaxed WOBr⁻ is taken as the triplet in every method.", "ωB97M-V": 4.99, "PBE0-D3(BJ)": 5.25, "r²SCAN-D4": 5.8, "B2GP-PLYP-D3(BJ)": 5.44, "CCSD(T)": 5.19}, {"member": "e⁻ + WO2I → WOI⁻ + O (X = I)", "note": "The methods disagree on the spin of WOI⁻: the singlet is lower in r²SCAN-D4, by up to 0.04 eV. The relaxed WOI⁻ is taken as the triplet in every method.", "ωB97M-V": 4.95, "PBE0-D3(BJ)": 5.22, "r²SCAN-D4": 5.76, "B2GP-PLYP-D3(BJ)": 5.45, "CCSD(T)": 5.18}, {"member": "e⁻ + WO2(NH2) → WO(NH2)⁻ + O (X = NH2, amido)", "note": "The methods disagree on the spin of WO(NH2)⁻: the singlet is lower in r²SCAN-D4, by up to 0.02 eV. The relaxed WO(NH2)⁻ is taken as the triplet in every method.", "ωB97M-V": 6.05, "PBE0-D3(BJ)": 6.23, "r²SCAN-D4": 6.73, "B2GP-PLYP-D3(BJ)": 6.44, "CCSD(T)": 6.19}, {"member": "e⁻ + WO2(NMe2) → WO(NMe2)⁻ + O (X = NMe2, dimethylamido)", "note": "The methods disagree on the spin of WO(NMe2)⁻: the singlet is lower in r²SCAN-D4, by up to 0.02 eV. The relaxed WO(NMe2)⁻ is taken as the triplet in every method.", "ωB97M-V": 6.2, "PBE0-D3(BJ)": 6.37, "r²SCAN-D4": 6.85, "B2GP-PLYP-D3(BJ)": 6.6, "CCSD(T)": 6.36}, {"member": "e⁻ + WO2(OH) → WO(OH)⁻ + O (X = OH, hydroxo)", "note": "The methods disagree on the spin of WO(OH)⁻: the singlet is lower in r²SCAN-D4, by up to 0.05 eV. The relaxed WO(OH)⁻ is taken as the triplet in every method.", "ωB97M-V": 5.57, "PBE0-D3(BJ)": 5.79, "r²SCAN-D4": 6.31, "B2GP-PLYP-D3(BJ)": 5.96, "CCSD(T)": 5.73}, {"member": "e⁻ + WO2(OMe) → WO(OMe)⁻ + O (X = OMe, methoxo)", "note": "The methods disagree on the spin of WO(OMe)⁻: the singlet is lower in r²SCAN-D4, by up to 0.06 eV. The relaxed WO(OMe)⁻ is taken as the triplet in every method.", "ωB97M-V": 5.62, "PBE0-D3(BJ)": 5.84, "r²SCAN-D4": 6.37, "B2GP-PLYP-D3(BJ)": 6.04, "CCSD(T)": 5.79}], "agreement": {"margin": 0.05, "all methods": {"on_each_member's_sign": {"agree": 10, "disagree": 0}, "on_each_pair's_order": {"agree": 39, "disagree": 1, "too_close_to_tell": 5}}, "PBE0-D3(BJ) against ωB97M-V": {"on_each_member's_sign": {"agree": 10, "disagree": 0}, "on_each_pair's_order": {"agree": 40, "disagree": 0, "too_close_to_tell": 5}, "mean_difference": 0.212, "mean_absolute_difference_as_percent_of_the_mean_size": 3.8, "mean_absolute_difference_in_changes_between_members_as_percent_of_their_mean_size": 10.0}, "r²SCAN-D4 against ωB97M-V": {"on_each_member's_sign": {"agree": 10, "disagree": 0}, "on_each_pair's_order": {"agree": 40, "disagree": 1, "too_close_to_tell": 4}, "mean_difference": 0.724, "mean_absolute_difference_as_percent_of_the_mean_size": 13.1, "mean_absolute_difference_in_changes_between_members_as_percent_of_their_mean_size": 19.0}, "B2GP-PLYP-D3(BJ) against ωB97M-V": {"on_each_member's_sign": {"agree": 10, "disagree": 0}, "on_each_pair's_order": {"agree": 41, "disagree": 0, "too_close_to_tell": 4}, "mean_difference": 0.425, "mean_absolute_difference_as_percent_of_the_mean_size": 7.7, "mean_absolute_difference_in_changes_between_members_as_percent_of_their_mean_size": 6.9}, "CCSD(T) against ωB97M-V": {"on_each_member's_sign": {"agree": 10, "disagree": 0}, "on_each_pair's_order": {"agree": 41, "disagree": 0, "too_close_to_tell": 4}, "mean_difference": 0.167, "mean_absolute_difference_as_percent_of_the_mean_size": 3.0, "mean_absolute_difference_in_changes_between_members_as_percent_of_their_mean_size": 8.0}}}]}